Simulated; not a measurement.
{"formula": "La2RuIrB2N2", "space_group": "P-4m2", "property": "optical response and colour of a metal", "method": {"name": "r²SCAN", "program": "dft", "known_error": "In our tests on 21 metals, its reflectance near 633 nm missed the measured one by 4 percentage points in the median, but by 19 to 28 in copper, TiN and AuAl₂, and in an earlier test by 38 in VN."}, "notes": ["The spectrum is that of independent particles, without local fields or spin–orbit coupling. The free electrons' damping isn't calculated, but taken as 0.1 eV. The transitions between bands are smeared by 0.1 eV, and their lifetimes, which would smooth peaks and dips, are left out.", "A reflectance is a flat surface's at normal incidence, and the colour is that of its mirror reflection in daylight. They and ε are means over polarisations. The film is free-standing and has that mean ε, and the sunlight is AM1.5G. The sphere is far smaller than the wavelength, and a value for a range is a mean over photon energy.", "r²SCAN misplaces the f levels of La, so the transitions from or to them are unreliable.", "The lowest plasmon is taken as the first energy at which ε₁ rises through zero with an ε₂ under 2, or under 5 if that zero is sharp. The strongest peak of energy loss can lie far higher. Over 8 eV ε₁ often grazes zero, so the plasmon can be many eV wide, and another zero could have counted. Its energy hasn't been tested against measurement."], "structure": {"cell": {"a": 3.833, "c": 7.688}, "sites": [["La", "2g", 0, 0.5, 0.3288], ["Ru", "1a", 0, 0, 0], ["Ir", "1b", 0.5, 0.5, 0], ["B", "2g", 0, 0.5, 0.8493], ["N", "2g", 0, 0.5, 0.6564]], "relaxed_in": "r²SCAN", "starting_structure": "a calculated one from the Open Quantum Materials Database"}, "values": {"unscreened_plasma_energy_of_free_electrons_eV": 4.13, "least_unscreened_plasma_energy_over_polarisations_eV": 2.09, "polarisation_of_plasmon_and_onset": "across c", "lowest_plasmon_eV": 11.12, "interband_onset_eV": null, "reflectance_percent": {"450 nm": 35, "550 nm": 40, "633 nm": 51, "650 nm": 51}, "permittivity_at_633_nm": {"ε1": 2.0, "ε2": 11}, "interband_ε2": {"0.5 eV": 32, "0.75 eV": 24, "1 eV": 18, "1.25 eV": 13, "1.5 eV": 13, "2 eV": 10, "3 eV": 10, "5 eV": 6.5}, "colour_CIELAB": {"L*": 71, "a*": 8, "b*": 8, "C*": 11}, "sunlight_absorbed_by_an_opaque_piece_percent": 48, "daylight_through_a_10_nm_film_percent": 39, "width_of_hyperbolic_range_eV": 0.23, "absorption_of_a_small_sphere_in_water_um2_per_um3": {"400 to 700 nm": 21, "700 to 1350 nm": 7.0}, "mean_interband_ε2_from_800_to_2500_nm": 19}, "ground_state": {"method": "r²SCAN", "program": "dft", "energy_above_hull_meV_per_atom": 8, "magnetic_order": "none"}, "notes_on_the_results": {"notes": ["The free electrons' plasma energy is 4.13 eV (4.8 across c and 2.1 along c). The plasmon is given for light polarised across c, where the crystal conducts best. That polarisation's ε₁ first rises through zero at 2.31 eV, but with an ε₂ of 5.4 that is too damped to count as a plasmon. The lowest zero that is sharp, or has little loss, is the plasmon at 11.12 eV.", "For light polarised across c, the ε₂ of the transitions between bands is already over 1 at 0.3 eV, the lowest energy that is looked at, so no onset is given. A clear window, in which it stays under 1 just above the plasmon, is looked for only where the plasmon lies under 5 eV.", "At 633 nm, by axis, ε is −4.7 + 8.5i across c and 15 + 15i along c. Depending on the polarisation, it reflects 54% across c and 45% along c, a contrast of 9 points.", "Between 0.5 and 5 eV, a small sphere of it in water absorbs with its most prominent peak at 2.17 eV, where its cross-section for each volume is 27 μm² per μm³ and ε is −1.9 + 5.8i for the polarisation that absorbs most. By 5 eV that cross-section has risen further, to 49. The sphere's plasmon needs ε₁ near −3.5 and a small ε₂.", "From 0.98 eV to 1.21 eV the crystal is hyperbolic: ε₁ is negative for one polarisation and positive for another, and in both larger in size than ε₂. The loss matters least at 1.08 eV, where ε is −21 + 19i across c and 16 + 13i along c. Its lower end is set by the negative ε₁, and just beyond it ε is −26 + 26i across c. Its upper end is set by the negative ε₁, and just beyond it ε is −14 + 15i across c."]}, "run_times": {"this_property": ["r²SCAN single point with independent-particle optics (8 atoms, 512 k-points, 70 empty bands, k·p interpolation between the k-points): 10 min on 4 vCPUs (AMD EPYC)."]}}